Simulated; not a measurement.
{"formula": "VCrCoIr", "space_group": "Pmmm", "property": "optical response and colour of a metal", "method": {"name": "r²SCAN", "program": "dft", "known_error": "In our tests on 21 metals, its reflectance near 633 nm missed the measured one by 4 percentage points in the median, but by 19 to 28 in copper, TiN and AuAl₂, and in an earlier test by 38 in VN."}, "notes": ["The spectrum is that of independent particles, without local fields or spin–orbit coupling. The free electrons' damping isn't calculated, but taken as 0.1 eV. The transitions between bands are smeared by 0.1 eV, and their lifetimes, which would smooth peaks and dips, are left out.", "A reflectance is a flat surface's at normal incidence, and the colour is that of its mirror reflection in daylight. They and ε are means over polarisations. The film is free-standing and has that mean ε, and the sunlight is AM1.5G. The sphere is far smaller than the wavelength, and a value for a range is a mean over photon energy. The dip is the lowest clear local minimum from 390 to 750 nm, and its place is only rough.", "These are the figures of the magnetic order that is given, and can change much with that order. The plasma energy and colour can be far off if the moments are false.", "The lowest plasmon is taken as the first energy at which ε₁ rises through zero with an ε₂ under 2, or under 5 if that zero is sharp. The strongest peak of energy loss can lie far higher. Over 8 eV ε₁ often grazes zero, so the plasmon can be many eV wide, and another zero could have counted. Its energy hasn't been tested against measurement.", "The remaining notes are on the crystal's structure and ground state.", "r²SCAN puts the magnetic metals Cr, Fe and Co too low in energy beside many of their compounds, so one that has been made can seem unstable, most of all where that element is among its competing phases.", "r²SCAN can give a metal moments that are too large, or that the real one lacks, and can choose the wrong order."], "structure": {"cell": {"a": 3.419, "b": 3.979, "c": 3.79}, "sites": [["V", "1a", 0, 0, 0], ["Cr", "1g", 0, 0.5, 0.5], ["Co", "1f", 0.5, 0.5, 0], ["Ir", "1d", 0.5, 0, 0.5]], "relaxed_in": "r²SCAN", "starting_structure": "a calculated one from the Alexandria database"}, "values": {"unscreened_plasma_energy_of_free_electrons_eV": 4.14, "least_unscreened_plasma_energy_over_polarisations_eV": 2.9, "polarisation_of_plasmon_and_onset": "along c", "lowest_plasmon_eV": 12.57, "interband_onset_eV": null, "reflectance_percent": {"450 nm": 61, "550 nm": 63, "633 nm": 63, "650 nm": 63}, "permittivity_at_633_nm": {"ε1": 0.3, "ε2": 37}, "dip_in_reflectance": {"wavelength_nm": 440, "reflectance_percent": 61}, "interband_ε2": {"0.5 eV": 61, "0.75 eV": 51, "1 eV": 49, "1.25 eV": 49, "1.5 eV": 46, "2 eV": 36, "3 eV": 27, "5 eV": 8.1}, "colour_CIELAB": {"L*": 83, "a*": 0, "b*": 1, "C*": 1}, "sunlight_absorbed_by_an_opaque_piece_percent": 36, "daylight_through_a_10_nm_film_percent": 12, "width_of_hyperbolic_range_eV": 0.0, "absorption_of_a_small_sphere_in_water_um2_per_um3": {"400 to 700 nm": 8.5, "700 to 1350 nm": 2.9}, "mean_interband_ε2_from_800_to_2500_nm": 50}, "ground_state": {"method": "r²SCAN", "program": "dft", "energy_above_hull_meV_per_atom": 128, "magnetic_order": "antiferromagnetic"}, "notes_on_the_results": {"notes": ["The free electrons' plasma energy is 4.14 eV (4.2 along a, 2.9 along b and 5.1 along c). The plasmon is given for light polarised along c, where the crystal conducts best. That polarisation's ε₁ first rises through zero at 1.91 eV, but with an ε₂ of 33 that is too damped to count as a plasmon. The lowest zero that is sharp, or has little loss, is the plasmon at 12.57 eV.", "For light polarised along c, the ε₂ of the transitions between bands is already over 1 at 0.3 eV, the lowest energy that is looked at, so no onset is given. A clear window, in which it stays under 1 just above the plasmon, is looked for only where the plasmon lies under 5 eV.", "At 633 nm, by axis, ε is 3.8 + 40i along a, −2.8 + 39i along b and −0.16 + 34i along c. Depending on the polarisation, it reflects 63% along a, 65% along b and 62% along c, a contrast of 3 points.", "The absorption of a small sphere of it in water has no strong, clear peak between 0.5 and 5 eV, but rises to 58 μm² per μm³ by 5 eV. The sphere's plasmon needs ε₁ near −3.5 and a small ε₂.", "From 0.33 eV to 2.17 eV, ε₁ is negative for one polarisation and positive for another. But to count as hyperbolic it has to be larger in size than ε₂ in both, and no such range is 0.05 eV wide. Within that stretch it comes nearest at 0.63 eV, where ε is 5.1 + 59i along a, 14 + 46i along b and −22 + 74i along c."]}, "run_times": {"this_property": ["r²SCAN single point with independent-particle optics (8 atoms, 880 k-points, 440-point k-mesh for the optics, 138 bands, k·p interpolation between the k-points, spin-polarised): 85 s on 16 vCPUs (AMD EPYC)."]}}